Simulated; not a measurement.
{"formula": "YPd2Si", "space_group": "Pnma", "property": "Bader charges", "method": {"name": "r²SCAN, with Bader's analysis of the density", "program": "our DFT code", "known_error": "In our tests on over 100 crystals, our DFT code's and VASP's mean charges of an element differed by 0.01 e in the median, and by about 0.3 e at most, in perchlorates, where our DFT code's match a calculation with all the electrons."}, "notes": ["A Bader charge is not an oxidation state: in a salt it's usually smaller, and in an alloy it also counts how the atoms share the space.", "Our own script averages the atoms' charges, and gives any maximum of the density on a bond between two like atoms of a non-metal or metalloid to those atoms.", "Electrons between the atoms, as in an electride, count as an atom's unless the density has a maximum there."], "values": {"mean_charges_e": {"Y": 1.77, "Pd": -0.9, "Si": 0.03}, "mean_basin_volumes_Å3": {"Y": 14.7, "Pd": 20.2, "Si": 14.9}}, "structure": {"cell": {"a": 7.332, "b": 6.932, "c": 5.516}, "sites": [["Y", "4c", 0.0291, 0.25, 0.1425], ["Pd", "8d", 0.1768, 0.0521, 0.5939], ["Si", "4c", 0.377, 0.25, 0.857]], "relaxed_in": "r²SCAN", "starting_structure": "a calculated one from the Materials Project"}, "ground_state": {"method": "r²SCAN", "program": "our DFT code", "energy_above_hull_meV_per_atom": 0, "magnetic_order": "none"}, "run_times": {"this_property": ["Our DFT code, r²SCAN single point with Bader charges (16 atoms, 336 k-points): 16 s on 16 vCPUs (AMD EPYC)."]}}